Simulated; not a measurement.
{"formula": "NiAuSb4", "space_group": "P2_1/c", "property": "Bader charges", "method": {"name": "r²SCAN, with Bader's analysis of the density", "program": "our DFT code", "known_error": "In our tests on over 100 crystals, our DFT code's and VASP's mean charges of an element differed by 0.01 e in the median, and by about 0.3 e at most, in perchlorates, where our DFT code's match a calculation with all the electrons."}, "notes": ["Sites are numbered by element in the order of the structure's list, and are given only where an element's atoms differ by 0.05 e or more.", "A Bader charge is not an oxidation state: in a salt it's usually smaller, and in an alloy it also counts how the atoms share the space.", "Our own script averages the atoms' charges, and gives any maximum of the density on a bond between two like atoms of a non-metal or metalloid to those atoms.", "Electrons between the atoms, as in an electride, count as an atom's unless the density has a maximum there.", "The values leave out spin–orbit coupling."], "values": {"mean_charges_e": {"Ni": -0.24, "Au": -0.69, "Sb": 0.23}, "charges_of_unlike_sites_e": {"Sb1": 0.18, "Sb2": 0.29}, "mean_basin_volumes_Å3": {"Ni": 14.2, "Au": 23.4, "Sb": 24.8}}, "structure": {"cell": {"a": 6.503, "b": 6.48, "c": 6.489, "beta": 90.29}, "sites": [["Ni", "2a", 0, 0, 0], ["Au", "2d", 0.5, 0, 0.5], ["Sb", "4e", 0.1104, 0.1368, 0.6373], ["Sb", "4e", 0.3563, 0.6168, 0.6165]], "relaxed_in": "r²SCAN", "starting_structure": "a calculated one from the Alexandria database"}, "ground_state": {"method": "r²SCAN", "program": "our DFT code", "energy_above_hull_meV_per_atom": 11, "magnetic_order": "none"}, "run_times": {"this_property": ["Our DFT code, r²SCAN single point with Bader charges (12 atoms, 320 k-points): 22 s on 16 vCPUs (AMD EPYC)."]}}